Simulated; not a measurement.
{"formula": "ScV2O6", "space_group": "Cm", "property": "a calculation that gave no result", "of": {"calculation": "magnetocrystalline anisotropy", "settings": {"functional": "r2SCAN", "self-consistent": false}}, "method": {"name": "magnetocrystalline anisotropy, for the crystal as relaxed in r²SCAN+U (U = 1 eV on V)", "program": "dft"}, "notes": ["The remaining notes are on the crystal's structure and ground state.", "r²SCAN+U can choose the wrong magnetic order, or give one to a crystal that really has none.", "A U can give moments to a compound with one d electron that really has none, as it does the metal SrVO₃, and VO₂, whose ions really pair."], "structure": {"cell": {"a": 9.473, "b": 3.617, "c": 6.552, "beta": 115.88}, "sites": [["Sc", "2a", 0, 0, 0], ["V", "2a", 0.1463, 0, 0.6026], ["V", "2a", 0.7835, 0, 0.3406], ["O", "2a", 0.2289, 0, 0.3635], ["O", "2a", 0.304, 0, 0.8501], ["O", "2a", 0.6087, 0, 0.0609], ["O", "2a", 0.6545, 0, 0.5391], ["O", "2a", 0.9271, 0, 0.2522], ["O", "2a", 0.9847, 0, 0.6646]], "relaxed_in": "r²SCAN+U (U = 1 eV on V)", "starting_structure": "a calculated one from the Alexandria database"}, "ground_state": {"method": "r²SCAN+U", "program": "dft", "energy_above_hull_meV_per_atom": 52, "magnetic_order": "antiferromagnetic"}, "notes_on_the_results": {"notes": ["The anisotropy is not settled, since second variation couldn't be solved, and self-consistent runs alone aren't made for an order of so low a symmetry. The finest k-mesh has 96 points, with a smearing of 0.05 eV."]}, "run_times": {"this_calculation": ["r²SCAN single point with force-theorem magnetic anisotropy, stopped by an error (18 atoms, 60 k-points, spin-polarised): 43 s on 16 vCPUs (AMD EPYC).", "r²SCAN single point, 2 runs (18 atoms, spin-polarised): 15 s (60 k-points) and 44 s (96 k-points) on 16 vCPUs.", "pymatgen, Ewald sums of magnetic dipoles: 1 s on 4 vCPUs (Intel Xeon).", "Together these used 27 vCPU-minutes."]}}